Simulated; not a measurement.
{"formula": "ScCo4Al8", "space_group": "I4/mmm", "property": "magnetic moments under pressure", "method": {"name": "r²SCAN, from cells of slightly less and more volume with the shape and atoms relaxed, at 0 K", "program": "dft", "known_error": "In our tests of r²SCAN on three strongly magnetic metals, the net moment's fall with pressure was within 12% of the measured one in two of them, but three times too small in YFe₂, and in 29 crystals whose d ln m/d ln V was 1 or more, another meta-GGA found no magnetic order in half, and typically differed by a factor of two in the rest."}, "notes": ["The remaining notes are on the crystal's structure and ground state.", "r²SCAN puts the magnetic metals Cr, Fe and Co too low in energy beside many of their compounds, so one that has been made can seem unstable, most of all where that element is among its competing phases."], "caution": "Some of these results are doubtful; see the notes after them.", "structure": {"cell": {"a": 8.46, "c": 4.961}, "sites": [["Sc", "2a", 0, 0, 0], ["Co", "8f", 0.25, 0.25, 0.25], ["Al", "8i", 0.3386, 0, 0], ["Al", "8j", 0.28, 0.5, 0]], "relaxed_in": "r²SCAN", "starting_structure": "a calculated one from the Alexandria database"}, "values": {"log_moment_slope_with_log_volume": 4.79, "hydrostatic_bulk_modulus_GPa": 137}, "ground_state": {"method": "r²SCAN", "program": "dft", "energy_above_hull_meV_per_atom": 57, "magnetic_order": "antiferromagnetic", "kind_of_order_is_decided_in_this_method": false}, "notes_on_the_results": {"notes": ["With 2% less and more volume (steps of 0.02 in ln V), and the shape and atoms relaxed, in the same magnetic order, the pressure changes by +2.88 and −2.59 GPa, which is a bulk modulus of 137 GPa. Each 1% of volume changes a by 0.34% and c by 0.33%.", "The integral of the spin density's size, which is 0.26 μB per atom, changes by −8.79% when squeezed and by +10.37% when stretched, so d ln m/d ln V is 4.79.", "Its elastic constants didn't settle whether the structure is mechanically stable, and these results are for it with its symmetry kept.", "The remaining notes are on the crystal's structure and ground state.", "The magnetic order is undecided, since the lowest states are too close to rank with confidence. DFT often gives a metal weak moments that the real one lacks, so this one's may not be real."]}, "run_times": {"this_property": ["r²SCAN relaxation in a fixed cell, 6 runs (26 atoms, 250 k-points, spin-polarised): from 88 s (2 steps) to 3.4 min (4 steps) on 16 vCPUs, summing to 13 min."]}}